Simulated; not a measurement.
{"formula": "K3Eu(PO4)2", "space_group": "P2_1/m", "property": "band gap and magnetic moments under pressure", "method": {"name": "r²SCAN, from cells of slightly less and more volume with the shape and atoms relaxed, at 0 K", "program": "dft", "known_error": "In our tests of r²SCAN on nine mostly stiff crystals without moments, the gap's dE/d ln V was on average 1.0 eV from the measured one and its dE/dP 7 meV per GPa, though a soft crystal's error per GPa can be many times that, and those tests say nothing of a magnet's slopes."}, "notes": ["The remaining notes are on the crystal's structure and ground state.", "r²SCAN puts Eu's filled 4f levels too high, which narrows the gap of a compound of divalent Eu or closes it, and its volume can be 5% too small. It also binds trivalent Eu too weakly, by about 0.6 eV for each Eu atom beyond its usual error, in our test against measurement.", "Beside the open 4f shell of trivalent Ce, Eu or Yb, the gap in r²SCAN usually opens at the 4f levels, and was 4 to 8 times too narrow in our tests on five oxides.", "r²SCAN can choose the wrong magnetic order, or give one to a crystal that really has none."], "caution": "The crystal's structure or ground state is in some doubt; see the notes after the results.", "values": {"gap_slope_with_pressure_meV_per_GPa": 22.7, "gap_slope_with_log_volume_eV": -1.26, "least_direct_gap_slope_with_log_volume_eV": -1.39, "log_moment_slope_with_log_volume": 0.12, "hydrostatic_bulk_modulus_GPa": 55.3}, "structure": {"cell": {"a": 7.391, "b": 5.668, "c": 9.479, "beta": 90.76}, "sites": [["K", "2e", 0.0071, 0.25, 0.1907], ["K", "2e", 0.3014, 0.25, 0.9177], ["K", "2e", 0.8632, 0.25, 0.5908], ["Eu", "2e", 0.5076, 0.25, 0.2896], ["P", "2e", 0.3095, 0.25, 0.5727], ["P", "2e", 0.7346, 0.25, 0.9115], ["O", "2e", 0.2154, 0.25, 0.4259], ["O", "2e", 0.5143, 0.25, 0.5455], ["O", "2e", 0.6754, 0.25, 0.0676], ["O", "2e", 0.9401, 0.25, 0.8993], ["O", "4f", 0.2553, 0.028, 0.6569], ["O", "4f", 0.3443, 0.5275, 0.162]], "relaxed_in": "r²SCAN", "starting_structure": "a measured one from the Crystallography Open Database"}, "ground_state": {"method": "r²SCAN", "program": "dft", "energy_above_hull_meV_per_atom": 0, "band_gap_eV": 0.45, "magnetic_order": "ferromagnetic", "kind_of_order_is_decided_in_this_method": false}, "notes_on_the_results": {"notes": ["With 2% less and more volume (steps of 0.02 in ln V), and the shape and atoms relaxed, in the same magnetic order, the pressure changes by +1.18 and −1.04 GPa, which is a bulk modulus of 55.3 GPa. Each 1% of volume changes a by 0.43%, b by 0.35% and c by 0.21%, and the angles too.", "The r²SCAN gap changes by +26 meV when squeezed and by −24 meV when stretched, so dE/d ln V is −1.26 eV and dE/dP is 22.7 meV per GPa.", "The least direct gap changes by +29 meV when squeezed and by −26 meV when stretched, so its dE/d ln V is −1.39 eV and its dE/dP is 25.1 meV per GPa.", "The integral of the spin density's size, which is 0.45 μB per atom, changes by −0.23% when squeezed and by +0.25% when stretched, so d ln m/d ln V is 0.12. The net moment doesn't change.", "The remaining notes are on the crystal's structure and ground state.", "Learned potentials relaxed some other structures of this formula and put them higher, and DFT didn't calculate them, so one may still be lower.", "Its Eu has a moment of about 6 μB, which marks it as trivalent, or nearly so. The real trivalent ion has no moment in its ground state, since its orbital moment, which is left out here, cancels its spin. r²SCAN also puts its one empty majority-spin 4f level at or just above the Fermi level, which closes any real gap or makes it far too narrow.", "The magnetic order is undecided, since the lowest states are too close to rank with confidence."]}, "run_times": {"this_property": ["r²SCAN relaxation in a fixed cell, 9 runs (28 atoms, 96 k-points, spin-polarised): from 49 s (4 steps) to 1.7 min (6 steps) on 16 vCPUs (AMD EPYC), summing to 11 min.", "r²SCAN single point with band energies, 3 runs (28 atoms, 96 k-points, bands at 34 k-points, spin-polarised): 32 to 37 s each on 16 vCPUs (AMD EPYC), summing to 1.7 min.", "Together these used 3.3 vCPU-hours."]}}